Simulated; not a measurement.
{"property": "migration barrier of a dopant or an impurity", "host": "SnO2", "host_structure": "rutile", "guest": "F", "defect": "interstitial F", "charge": 1, "unpaired_electrons": 0, "choice_of_charge": "A rough first look in r²SCAN tried the charges +1 and −1. This one was taken as the lowest of those over part of the gap. It needn't be the stable one at a given Fermi level.", "definition": "The highest point of the lowest path that was found on which the guest can travel without end in at least one direction, counted from the defect's lowest form (a form is a relaxed local minimum), at a fixed charge and spin. As for diffusion in equilibrium, the path needn't pass through that form, though a guest that starts there has to get out of it first. The guest may take a host atom's site while that atom stays beside it (within 3.3 Å for the lowest form, unless the path has a lower one, and about 4.7 Å on the way, or 0.3 Å more in the larger cell). It leaves out the energy to form the defect, and any trapping at others.", "method": "Plane-wave PAW DFT in our DFT code, on the host's r²SCAN lattice, with the supercell fixed and all atoms free. Forms were relaxed from many starts and joined by climbing-image elastic bands, in r²SCAN at 420 eV, in 72 sites with one mean-value k-point. The search then went on from its low forms and hops in 270 sites with one mean-value k-point. In all it took 120 relaxations and 103 bands in r²SCAN. r²SCAN's barrier is from single points on the deciding structures, at 520 eV with 2×2×2 k-points. HSE06's adds to each of those the change from r²SCAN to HSE06 in the 72-site cell, where both relaxed the forms and the bands. HSE06 had no search of its own. The barrier has no spin polarisation. Single points at 420 eV, with the searches' k-points, then tested the lowest form and the highest saddle against r²SCAN's triplet and, if that lay under 2.5 eV above, against a start with opposite spins. Warnings about magnetism can come from those. A charged cell has a uniform background, and no correction, which would nearly cancel in a barrier. There is no zero-point, thermal, spin–orbit or added dispersion term.", "known_errors": "Against measured barriers of interstitials, r²SCAN missed 13 in covalent semiconductors, mostly silicon, by 0.11 eV on average (at worst 0.75 too low); 5 of H, Li and He in TiO₂, SnO₂ and In₂O₃ by 0.42 eV on average (at worst 1.15 too low); and 10 loosely measured ones, most in nitrides, by 0.43 eV on average (at worst 1.15 too low). HSE06 did about as well. None was of a halogen or in HfO₂, ZrO₂ or Al₂O₃, and a measured barrier can include trapping or be along a harder direction. The search can miss a lower form or path. A second one, with other random starts and twice the effort, moved 3 of 97 barriers by over 0.1 eV. VASP, on the same structures, came within 0.02 eV of 18 r²SCAN barriers of closed-shell defects in hosts with a gap, on average, and 0.11 at worst.", "migration_barrier_eV": {"r2SCAN": 1.61, "HSE06": 1.96}, "r2SCAN_barrier_is_for_travel": "along [1 1 0]", "directions": {"about": "These are r²SCAN's as relaxed, and those by extent count from form A. Directions and planes are in the conventional cell, and stand for their equivalents, which together may span more dimensions than one path does. All but the lowest had a lighter search, and so are upper bounds.", "r2SCAN_barriers_by_extent_of_travel_eV": {"along [1 1 0]": 1.61, "in all three dimensions": 2.02}, "if_it_never_rests_on_a_host_site": {"r2SCAN_barrier_eV": 0.58, "from_a_form_whose_r2SCAN_energy_is_eV": 1.44, "which_is": "F between the sites. Nearest to the guest are 2 O at 1.75 to 1.83 Å."}}, "path": {"about": "Structures and energies here are r²SCAN's as relaxed, before the final single points, and energies count from form A. A letter stands for all of a form's copies by symmetry, and a hop may be taken either way. Up to five of the lowest forms are listed, with those on the path. Other atoms than those named may lie well off their sites.", "forms": {"A": {"r2SCAN_energy_eV": 0.0, "is": "F on a site of O, with a displaced O atom 2.5 Å from it. Nearest to the guest are 3 Sn at 2.16 to 2.32 Å and 2 O at 2.50 to 2.63 Å."}, "B": {"r2SCAN_energy_eV": 0.06, "is": "F on a site of O, with a displaced O atom 2.3 Å from it. Nearest to the guest are 3 Sn at 2.10 to 2.26 Å, 1 O at 2.30 Å and 1 O at 2.54 Å."}, "C": {"r2SCAN_energy_eV": 0.13, "is": "F on a site of O, with a displaced O atom 2.8 Å from it. Nearest to the guest are 3 Sn at 2.16 to 2.27 Å and 1 O at 2.64 Å."}, "D": {"r2SCAN_energy_eV": 0.25, "is": "F on a site of O, with a displaced O atom 2.9 Å from it. Nearest to the guest are 3 Sn at 2.19 to 2.22 Å and 1 O at 2.60 Å."}, "E": {"r2SCAN_energy_eV": 0.27, "is": "F on a site of O, with a displaced O atom 3.2 Å from it. Nearest to the guest are 3 Sn at 2.20 to 2.24 Å and 1 O at 2.62 Å."}, "F": {"r2SCAN_energy_eV": 1.44, "is": "F between the sites. Nearest to the guest are 2 O at 1.75 to 1.83 Å."}, "G": {"r2SCAN_energy_eV": 1.56, "is": "F 1.0 Å from a site of O. Nearest to the guest are 1 O at 1.52 Å."}}, "hops": [{"hop": 1, "between": ["B", "A"], "largest_moves": "O by 2.1 Å", "r2SCAN_energies_along_it_eV": [0.06, 0.29, 0.91, 1.03, 0.36, 0.21, 0.0]}, {"hop": 2, "between": ["G", "B"], "largest_moves": "O by 1.5 Å and F by 0.7 Å", "r2SCAN_energies_along_it_eV": [1.56, 1.61, 0.65, 0.17, 0.06], "is_the_highest": true}, {"hop": 3, "between": ["F", "G"], "largest_moves": "F by 1.0 Å", "r2SCAN_energies_along_it_eV": [1.44, 1.42, 1.51, 1.59, 1.56]}, {"hop": 4, "between": ["A", "C"], "largest_moves": "O by 2.1 Å", "r2SCAN_energies_along_it_eV": [0.0, 0.19, 0.32, 0.57, 1.24, 0.34, 0.13]}, {"hop": 5, "between": ["C", "C"], "largest_moves": "O by 1.0 Å and O by 1.0 Å", "r2SCAN_energies_along_it_eV": [0.13, 0.37, 0.62, 0.43, 0.13]}], "a_sequence_of_hops_that_repeats": [1, 2, 3, 3, 2, 1, 4, 5, 4], "at_the_highest_saddle": "Nearest to the guest are 1 O at 1.67 Å and 1 Sn at 2.08 Å."}, "r2SCAN_as_relaxed_by_sites_in_the_supercell_eV": {"72": 1.62, "270": 1.61, "72, for the larger cell's form and saddle": 1.62}, "structures": {"about": "The cells are the host's r²SCAN ones. The atoms are those within 4.5 Å of the guest, in Å from it, as r²SCAN relaxed them. The saddle needn't lie beside the lowest form.", "space_group": "P4_2/mnm (136)", "conventional_cell_ang": [[4.76, 0.0, 0.0], [0.0, 4.76, 0.0], [0.0, 0.0, 3.2]], "supercell_ang": [[14.28, 0.0, 0.0], [0.0, 14.28, 0.0], [0.0, 0.0, 16.002]], "lowest_form": ["F 0.00 0.00 0.00", "Sn 1.18 -0.87 1.59", "Sn -1.38 1.66 -0.07", "Sn 1.13 -0.98 -1.77", "O 2.01 0.91 -1.19", "O 2.00 -1.71 -0.10", "O -0.33 -2.26 1.51", "O -2.20 0.66 1.51", "O -2.16 0.63 -1.65", "O -0.39 -2.27 -1.67", "O -0.32 2.46 1.49", "O -0.34 2.47 -1.63", "O 2.54 0.66 1.56", "O 0.19 0.09 3.11", "O -2.73 -1.74 -0.07", "O 0.23 0.09 -3.26", "Sn -1.29 -3.21 -0.07", "O 2.92 0.17 -2.11", "Sn -1.26 1.57 3.12", "O 2.10 3.14 -0.02", "Sn -1.25 1.56 -3.27", "Sn 3.53 1.65 0.01", "Sn -3.66 -0.81 1.52", "Sn -3.65 -0.82 -1.68", "O -2.78 3.08 -0.08", "O 2.06 -1.76 3.17", "O 1.94 -1.91 -3.37", "Sn 1.10 3.99 1.54", "Sn 1.13 3.94 -1.66", "O -2.72 -1.72 3.11"], "highest_saddle": ["F 0.00 0.00 0.00", "O 0.56 -1.21 1.00", "Sn 1.57 0.47 -1.28", "O 0.07 1.91 -1.20", "Sn -1.16 -2.21 0.46", "O -1.97 -1.21 -1.13", "O 2.31 1.18 0.48", "Sn 1.48 0.35 2.17", "O -0.03 1.74 2.05", "O -2.41 1.23 0.45", "O 0.50 -0.56 -2.72", "Sn -0.96 2.71 0.45", "O -1.94 -1.19 2.06", "O -0.07 -2.98 -1.11", "O 2.83 -1.12 -1.12", "Sn -0.96 -2.05 -2.73", "Sn -3.37 0.32 -1.14", "O -0.03 -3.00 2.08", "O 2.92 -1.11 2.10", "O 0.49 -0.60 3.71", "O -2.40 1.23 -2.72", "Sn -3.36 0.32 2.06", "O 2.41 1.29 -2.87", "Sn -0.99 2.73 -2.76", "O 0.48 4.16 0.47", "O -1.90 3.61 -1.14", "O 2.35 -3.53 0.48", "Sn -0.98 -2.05 3.68", "Sn 3.79 -2.06 0.48", "O -4.28 -0.61 0.47", "O -2.50 -3.64 0.48"]}, "warnings_in_any_run_including_those_set_aside": {"cutoff_below_recommended": "The cutoff of 420 eV is below the recommended 500 eV.", "neb_end_point": "The first end point is at least 0.005 eV higher than another geometry on the same side of the energy maximum, so the barrier from this end point is underestimated.", "lost_moment": "An atom or the cell lost its initial magnetic moment."}, "run_times": ["a first look at one charge, with several r²SCAN relaxations side by side, in our DFT code (73 atoms): 139 s on 16 vCPUs (AMD EPYC).", "a stretch of the search, which is many r²SCAN relaxations and elastic bands, in our DFT code, 4 runs (73 to 271 atoms): 61 to 6,840 s each on 16 vCPUs (AMD EPYC).", "r²SCAN single point, in our DFT code, 2 runs (73 atoms): 13 s each on 16 vCPUs (AMD EPYC).", "r²SCAN single point, at the higher cutoff and on the finer mesh, in our DFT code, 6 runs (271 atoms): 380 to 686 s each on 16 vCPUs (AMD EPYC).", "relaxations in r²SCAN and then in HSE06, in our DFT code, 3 runs (73 atoms): 60 to 73 s each on 16 vCPUs (AMD EPYC).", "elastic bands in r²SCAN and then in HSE06, with their ends' relaxations, in our DFT code, 3 runs (73 atoms): 276 to 479 s each on 16 vCPUs (AMD EPYC).", "HSE06 single point, in our DFT code (73 atoms): 55 s on 16 vCPUs (AMD EPYC).", "r²SCAN single points that test a closed shell against spin-polarised states, in our DFT code (271 atoms): 779 s on 16 vCPUs (AMD EPYC).", "r²SCAN and HSE06 single points that test a closed shell against spin-polarised states, in our DFT code, 2 runs (73 atoms): 141 to 204 s each on 16 vCPUs (AMD EPYC)."]}